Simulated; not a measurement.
{"series": "Capture at the levels of In_Ga–Ga_i in wurtzite GaN", "what_changes": "the charge", "about": "These values are gathered from the members' own records, and the series may have further members that aren't given here. A pair of members is compared in the methods that have both. The methods disagree on it if two put it in opposite orders, each by more than any stated margin, and it's otherwise too close to tell if one is within that margin. Signs are counted likewise. A percentage is null where the mean size is within the margin. Agreement between methods doesn't show that they're right.", "quantities": [{"quantity": "the level above the valence band, in eV", "methods_and_checks": ["DFT, in supercells of 120 to 224 sites, with the screened hybrid HSE06, r²SCAN with 1/ε∞ of exact exchange (DD-r²SCAN), the middle-range hybrid HISS and plain r²SCAN. Each has its own band edges and its own curves, along the line between the two charges' minima. A small v is a vacancy. HSE06's levels passed their lab check, missing 55 measured ones, mostly in Si, Ge and GaN, by 0.13 eV on average (10% of the gap), while HISS's and r²SCAN's failed it. HSE06's differences within a host missed by 0.14 eV, nearly their own mean size, its only three in oxides were about 0.4 eV too shallow, and no gate oxide or silicon nitride was checked."], "members": [{"member": "(+3/+2)", "note": "+2 is never the stable charge.", "HSE06": 2.05, "DD-r²SCAN": 2.2, "HISS": 2.38, "r²SCAN": 1.42}, {"member": "(+2/+1)", "note": "+2 is never the stable charge.", "HSE06": 1.99, "DD-r²SCAN": 2.24, "HISS": 2.35, "r²SCAN": 1.46}, {"member": "(0/-1)", "note": "0 is never the stable charge. Its own record has further notes. It's outside the gap in r²SCAN.", "HSE06": 2.92, "DD-r²SCAN": 3.17, "HISS": 3.3, "r²SCAN": 2.39}], "agreement": {"margin": 0.03, "all methods": {"on_each_member's_sign": {"disagree": 0}}, "DD-r²SCAN against HSE06": {"on_each_member's_sign": {"disagree": 0}, "mean_difference": 0.217, "mean_absolute_difference_as_percent_of_the_mean_size": 9.3, "mean_absolute_difference_in_changes_between_members_as_percent_of_their_mean_size": 10.8}, "HISS against HSE06": {"on_each_member's_sign": {"disagree": 0}, "on_each_pair's_order": {"disagree": 0}, "mean_difference": 0.357, "mean_absolute_difference_as_percent_of_the_mean_size": 15.4, "mean_absolute_difference_in_changes_between_members_as_percent_of_their_mean_size": 5.4}, "r²SCAN against HSE06": {"on_each_member's_sign": {"disagree": 0}, "mean_difference": -0.563, "mean_absolute_difference_as_percent_of_the_mean_size": 24.3, "mean_absolute_difference_in_changes_between_members_as_percent_of_their_mean_size": 10.8}}}, {"quantity": "the mean of the two charges' relaxation energies, in eV", "methods_and_checks": ["DFT, in supercells of 120 to 224 sites, with the screened hybrid HSE06, r²SCAN with 1/ε∞ of exact exchange (DD-r²SCAN), the middle-range hybrid HISS and plain r²SCAN. Each has its own band edges and its own curves, along the line between the two charges' minima. A small v is a vacancy. These missed their lab check: 20 in HSE06, mostly in GaN, were too large by 0.17 eV on average (53% of their mean), as an offset and not a factor, though changes within a host were good to 28%."], "members": [{"member": "(+3/+2)", "note": "+2 is never the stable charge. HSE06's, DD-r²SCAN's and r²SCAN's rest on an extended curve.", "HSE06": 0.94, "DD-r²SCAN": 1.01, "HISS": 1.09, "r²SCAN": 0.82}, {"member": "(+2/+1)", "note": "+2 is never the stable charge.", "HSE06": 0.89, "DD-r²SCAN": 0.92, "r²SCAN": 0.79}, {"member": "(0/-1)", "note": "0 is never the stable charge. Its own record has further notes.", "DD-r²SCAN": 0.63, "HISS": 0.67, "r²SCAN": 0.56}]}, {"quantity": "the classical barrier to capturing an electron, in eV, where the level is in the gap and the curves give one under 2.5", "methods_and_checks": ["DFT, in supercells of 120 to 224 sites, with the screened hybrid HSE06, r²SCAN with 1/ε∞ of exact exchange (DD-r²SCAN), the middle-range hybrid HISS and plain r²SCAN. Each has its own band edges and its own curves, along the line between the two charges' minima. A small v is a vacancy. These missed their lab check: half of 16 in HSE06 were 0.12 to 2.3 eV where the measured activation energy is under 0.09, so a high one doesn't show that the real capture is slow."], "members": [{"member": "(+3/+2)", "note": "+2 is never the stable charge. HSE06's, DD-r²SCAN's and r²SCAN's rest on an extended curve.", "HSE06": 0.07, "r²SCAN": 0.04}, {"member": "(+2/+1)", "note": "+2 is never the stable charge. r²SCAN's rests on an extended curve.", "HSE06": 0.07, "r²SCAN": 0.01}, {"member": "(0/-1)", "note": "0 is never the stable charge. Its own record has further notes.", "HSE06": 0.04, "DD-r²SCAN": 0.01, "HISS": 0.0}]}, {"quantity": "the classical barrier to capturing a hole, in eV, where the level is in the gap and the curves give one under 2.5", "methods_and_checks": ["DFT, in supercells of 120 to 224 sites, with the screened hybrid HSE06, r²SCAN with 1/ε∞ of exact exchange (DD-r²SCAN), the middle-range hybrid HISS and plain r²SCAN. Each has its own band edges and its own curves, along the line between the two charges' minima. A small v is a vacancy. These missed their lab check: half of 16 in HSE06 were 0.12 to 2.3 eV where the measured activation energy is under 0.09, so a high one doesn't show that the real capture is slow."], "members": [{"member": "(+3/+2)", "note": "+2 is never the stable charge.", "r²SCAN": 0.09}, {"member": "(+2/+1)", "note": "+2 is never the stable charge."}, {"member": "(0/-1)", "note": "0 is never the stable charge. Its own record has further notes. HSE06's is over 2.5."}]}]}